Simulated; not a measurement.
{"title": "Diffusion of Ni through WC, by C vacancies", "series": ["Guests in WC, on the C site", "Ni in conducting carbides, on a non-metal's site"], "method": "Plane-wave PAW DFT in our DFT code, in a neutral periodic cell of the ideal crystal, of fixed size, at 0 K, with no zero-point energy or spin–orbit coupling. The learned potential PET-OMat-S 1.0 proposed starting structures, and gives none of the values. r²SCAN relaxed them with quicker settings: a 2×2×2 k-mesh, a smearing of 0.2 eV, coarser grids, larger cores for a host's late metals, and plane waves that fade out around 390 eV. r²SCAN's energies are single points at those structures, on a 6×6×6 mesh (interpolated from a coarser one) with that cutoff at 510 eV and a search for lower electronic and magnetic states, and are extrapolated from a smearing of 0.1 eV to none. PBEsol, RPBE and optB86b-vdW gave single points on the coarse mesh, with spin only where r²SCAN has moments and with those structures stretched to each one's own lattice, and take r²SCAN's correction for the mesh. HSE06 did likewise at r²SCAN's lattice, for r²SCAN's lowest form and highest saddle alone, though a hybrid on so coarse a mesh is unreliable in a conductor.", "search": "The potential found 9 forms and tried 55 paths between them. r²SCAN then made 14 relaxations, screened the saddles that could matter by single points, and made 14 climbing-image elastic bands, from bent starts. No saddle's vibrations were calculated. The search allows one vacancy, within 5.2 Å of the guest, and at most one host atom on a wrong site, so it leaves out clusters of vacancies. This is diffusion through the perfect lattice, while in a real film grain boundaries are often much faster.", "definitions": "The migration barrier is the highest saddle of the lowest path found on which the guest can travel without end, over the defect's lowest form. The pair has to travel as a whole, so the vacancy must also get round the guest, or leave it and come back. A binding energy is positive where the two attract. The activation energies are the highest saddle over the lone guest on its site, with and without the cost of making the vacancy, and hold at low temperature while few guests are paired. But where a vacancy costs less than the binding energy, most guests on these sites are paired in equilibrium, so the one with equilibrium vacancies counts from the pair, and equals the migration barrier. Clusters aren't allowed for. A guest that prefers another sort of site has to pay that difference too. A removed host atom goes to a reservoir at either of two limits. Each is where the host meets that pure element (body-centred cubic W; diamond) or, if that comes first, where the other element's vacancies cost nothing. Each method has its own limits, which are named as in r²SCAN. These are outer bounds, which ignore antisites, the host's other compounds and any that the guest would form. A relaxation volume is by how much the defect would swell the crystal at a fixed shape (which the bulk modulus also assumes), and directions are on the conventional cell's three axes.", "known_errors": "Against measurements, the main method's activation energies with equilibrium vacancies, taken at a pure element's chemical potential or midway between the two and not at these records' narrower limits, were 51% off on average (2.25 eV, and at worst 101% too high, for Mo in MoSi₂) for 10 cases in TiC, ZrC, NbC, NiAl, MoSi₂, TiSi₂, CoSi₂ and TiN, and 9 were too high. That misses our mark for the values. The other functionals erred alike. The cell's size and the search's limits explain a part. The rest, which wasn't tested, is probably that real samples are off stoichiometry, and diffuse by clusters of defects or along boundaries. So diffusion in a real film may be many decades faster. The barrier wasn't checked apart from the other terms. In tests, a final mesh 1.6 times as dense moved 9 barriers by 0.01 eV on average (0.4% of their size, and 0.03 eV at most), and 21 vacancies' formation energies by 0.03 eV on average (1.4% of their size, and 0.13 eV at most). Cells of twice the size moved 14 barriers by 0.09 eV on average (3.0% of their size, and 0.39 eV at most), and 12 vacancies' formation energies by 0.07 eV on average (2.3% of their size, and 0.29 eV at most). VASP in our DFT code's place moved 7 barriers by 0.01 eV on average (0.3% of their size, and 0.02 eV at most), and 4 vacancies' formation energies by 0.01 eV on average (0.3% of their size, and 0.02 eV at most). The search can miss a lower path or form. Of 53 routes that a test searched again, twice as hard and with other potentials, 4 ended with a saddle or a resting form over 0.1 eV lower, and 2 with one that much higher, by up to 23% of the barrier. Binding energies are less sure in proportion. The denser mesh moved 7 of them by 0.03 eV on average (9% of their size, and 0.06 eV at most), and the larger cells moved 10 by 0.04 eV (10%, and 0.14 eV at most).", "host": {"name": "WC", "structure": "WC type", "space_group": "P-6m2 (187)", "r²SCAN lattice constants, Å": [2.913, 2.913, 2.836], "r²SCAN bulk modulus, GPa": 404, "supercell": "128 sites, at least 11.34 Å from their images", "formation energy, eV per atom": {"r²SCAN": -0.23, "PBEsol": -0.25, "RPBE": -0.2, "optB86b-vdW": -0.25}, "r²SCAN mean Bader charges, e": {"W": 1.49, "C": -1.49}, "r²SCAN chemical potentials, in eV from the pure elements'": {"W-rich": {"W": 0.0, "C": -0.46}, "C-rich": {"W": -0.46, "C": 0.0}}}, "values": {"migration barrier, eV": {"r²SCAN": 2.78, "PBEsol": 2.31, "RPBE": 2.34, "optB86b-vdW": 2.32, "HSE06": 3.03}, "vacancy's formation energy, eV": {"against pure C": {"r²SCAN": 2.63, "PBEsol": 2.66, "RPBE": 2.4, "optB86b-vdW": 2.65}, "W-rich": {"r²SCAN": 2.17, "PBEsol": 2.16, "RPBE": 2.0, "optB86b-vdW": 2.16}, "C-rich": {"r²SCAN": 2.63, "PBEsol": 2.66, "RPBE": 2.4, "optB86b-vdW": 2.65}}, "activation energy with equilibrium vacancies, eV": {"W-rich": {"r²SCAN": 4.62, "PBEsol": 4.26, "RPBE": 4.08, "optB86b-vdW": 4.3}, "C-rich": {"r²SCAN": 5.08, "PBEsol": 4.75, "RPBE": 4.49, "optB86b-vdW": 4.79}}, "binding energy of the lowest pair, eV": {"r²SCAN": 0.34, "PBEsol": 0.22, "RPBE": 0.26, "optB86b-vdW": 0.18}, "activation energy at a fixed concentration of vacancies, eV": {"r²SCAN": 2.44, "PBEsol": 2.09, "RPBE": 2.09, "optB86b-vdW": 2.14}, "r²SCAN binding energy of a pair 5.05 Å apart, partly with the quicker settings, eV": -0.09, "the path's highest hop that moves the guest": {"in which": "the guest moves 1.1 Å", "its top over the lowest pair, eV": {"r²SCAN": 0.21, "PBEsol": 0.1, "RPBE": 0.14, "optB86b-vdW": 0.08}}, "directions": "That barrier is for travel within the (0 0 1) plane or any equivalent. A vacancy that goes further than 5.2 Å from the guest wasn't tried, and might open more directions at that barrier.", "migration barrier in all three dimensions (an upper bound), eV": {"r²SCAN": 4.69, "PBEsol": 4.73, "RPBE": 4.4, "optB86b-vdW": 4.62}, "agreement": "r²SCAN, PBEsol, RPBE and optB86b-vdW put the migration barrier from 2.31 to 2.78 eV, a spread of 17% of r²SCAN's value."}, "rates": {"about": "Each is log₁₀ of a rate in s⁻¹, as ν exp(−E/kT) with that functional's energy. ν is 12 THz, the frequency in a sine-shaped well of the limiting hop's r²SCAN height, length and mass. That leaves out the entropy and the number of equivalent hops, which can add two or more decades, and an error of 0.1 eV is 0.75 decades at 400 °C.", "one pair's passages over the highest saddle": {"100 °C": {"r²SCAN": -24.5, "PBEsol": -18.2, "RPBE": -18.6, "optB86b-vdW": -18.2}, "400 °C": {"r²SCAN": -7.7, "PBEsol": -4.3, "RPBE": -4.5, "optB86b-vdW": -4.3}, "800 °C": {"r²SCAN": 0.0, "PBEsol": 2.2, "RPBE": 2.1, "optB86b-vdW": 2.2}}}, "the lowest form, in r²SCAN": {"form": "The guest lies off the sites, 1.19 Å from the nearest. Empty sites: C (1.2 Å from the guest), C (1.9 Å from the guest).", "guest's nearest atoms' distances, Å": {"C": [2.03], "W": [2.22, 2.22, 2.27, 2.27, 2.62, 2.62]}, "guest's Bader charge, e": -0.89, "guest's Bader volume, Å³": 12.3, "guest's moment, μB": 0.0, "relaxation volume, Å³": 8.4, "atoms around the guest (x y z from it, Å)": "C 0.39 -1.99 0.00; W 0.45 1.53 -1.54; W 0.45 1.53 1.54; W -1.13 -1.25 -1.52; W -1.13 -1.25 1.52; W 1.86 -1.16 -1.44; W 1.86 -1.16 1.44; C -1.06 0.55 -2.84; C -1.06 0.55 2.84; C 0.42 3.06 0.00; W -2.50 1.38 1.44; W -2.50 1.38 -1.44; C -2.51 -2.00 0.00; C 1.86 0.56 -2.83; C 1.86 0.56 2.83"}, "the highest saddle, in r²SCAN": {"on a hop in which": "an atom of C moves 2.81 Å", "that atom's nearest atoms' distances, Å": {"C": [2.0], "W": [2.05, 2.05, 2.21, 2.21, 2.42, 2.42]}, "guest's nearest atoms' distances, Å": {"W": [2.27, 2.27, 2.35, 2.35, 2.36, 2.36], "C": [2.86, 2.86, 2.92, 2.94]}, "guest's Bader charge, e": -0.67, "guest's Bader volume, Å³": 11.2, "guest's moment, μB": 0.0, "relaxation volume, Å³": 9.0, "atoms around the guest (x y z from it, Å)": "W 1.45 0.80 -1.55; W 1.45 0.80 1.55; W -1.64 0.79 -1.48; W -1.64 0.79 1.48; W -0.12 -1.83 -1.48; W -0.12 -1.83 1.48; C -0.14 -0.09 -2.86; C -0.14 -0.09 2.86; C -1.60 2.44 0.00; C 1.33 -2.62 0.00; C 2.50 1.63 0.00; C -3.05 -0.06 0.00; C -1.56 -2.63 0.00"}, "path": {"about": "Energies here are r²SCAN's with the quicker settings, over form A, which is the lowest with the final ones. These hops can be repeated without end, and each round advances the guest by 2.52 Å along [1 -1 0] on average.", "forms": {"A": {"energy, eV": 0.0, "form": "The guest lies off the sites, 1.19 Å from the nearest. Empty sites: C (1.2 Å from the guest), C (1.9 Å from the guest)."}, "B": {"energy, eV": 0.11, "form": "The guest is on a site of C, 0.1 Å from its centre. Empty site: C (2.8 Å from the guest)."}, "C": {"energy, eV": 2.45, "form": "The guest is on a site of C, 0.24 Å from its centre. Empty or shared sites: C (2.9 Å from the guest), C (3.1 Å from the guest). An atom of C lies off the sites, 1.91 Å from the guest."}}, "hops": [{"from": "A", "to": "B", "in which": "the guest moves 1.1 Å", "top, eV": 0.24}, {"from": "B", "to": "B", "in which": "an atom of C moves 2.81 Å", "top, eV": 2.81}, {"from": "B", "to": "C", "in which": "an atom of C moves 1.78 Å", "top, eV": 2.5}, {"from": "C", "to": "B", "in which": "an atom of C moves 1.51 Å", "top, eV": 2.47}, {"from": "B", "to": "A", "in which": "the guest moves 1.1 Å", "top, eV": 0.24}, {"from": "A", "to": "A", "in which": "the guest moves 0.79 Å", "top, eV": 0.12}]}, "run_times": ["r²SCAN relaxation of the perfect supercell, in our DFT code (128 atoms): 47 s on 16 vCPUs (AMD EPYC).", "r²SCAN single points at the full cutoff, on the fine mesh with a search for lower electronic states, and on the coarse mesh, in our DFT code, 7 runs (127 to 128 atoms): 876 to 1,509 s each on 16 vCPUs (AMD EPYC, Intel Xeon).", "single points in PBEsol, RPBE, optB86b-vdW, in our DFT code, 4 runs (127 to 128 atoms): 99 to 825 s each on 8 vCPUs (AMD EPYC, Intel Xeon).", "relaxations of a reference crystal or molecule in each functional, in our DFT code, 8 runs (1 to 8 atoms): 5 to 21 s each on 8 vCPUs (AMD EPYC).", "a search for forms and paths with the learned potential PET-OMat-S 1.0, which only proposes structures (127 atoms): 769 s on 8 vCPUs (AMD EPYC).", "a stretch of the search for the lowest path, which is many r²SCAN relaxations and elastic bands, in our DFT code, 3 runs (127 atoms): 1,648 to 2,984 s each on 16 vCPUs (AMD EPYC, Intel Xeon).", "single points in HSE06, in our DFT code (127 atoms): 49 s on one H200.", "a search for single sites' forms with the learned potential PET-OMat-S 1.0, which only proposes structures, 2 runs (127 to 128 atoms): 78 to 397 s each on 4 vCPUs (AMD EPYC).", "r²SCAN relaxations of one site, in our DFT code, 2 runs (127 to 128 atoms): 54 to 241 s each on 8 vCPUs (AMD EPYC)."]}